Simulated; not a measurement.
{"formula": "Sr2IrPtIn4", "space_group": "Amm2", "property": "optical response and colour of a metal", "method": {"name": "r²SCAN", "program": "dft", "known_error": "In our tests on 21 metals, its reflectance near 633 nm missed the measured one by 4 percentage points in the median, but by 19 to 28 in copper, TiN and AuAl₂, and in an earlier test by 38 in VN."}, "notes": ["The spectrum is that of independent particles, without local fields or spin–orbit coupling. The free electrons' damping isn't calculated, but taken as 0.1 eV. The transitions between bands are smeared by 0.1 eV, and their lifetimes, which would smooth peaks and dips, are left out.", "A reflectance is a flat surface's at normal incidence, and the colour is that of its mirror reflection in daylight. They and ε are means over polarisations. The film is free-standing and has that mean ε, and the sunlight is AM1.5G. The sphere is far smaller than the wavelength, and a value for a range is a mean over photon energy. The dip is the lowest clear local minimum from 390 to 750 nm, and its place is only rough.", "The lowest plasmon is taken as the first energy at which ε₁ rises through zero with an ε₂ under 2, or under 5 if that zero is sharp. The strongest peak of energy loss can lie far higher. Over 8 eV ε₁ often grazes zero, so the plasmon can be many eV wide, and another zero could have counted. Its energy hasn't been tested against measurement."], "values": {"unscreened_plasma_energy_of_free_electrons_eV": 3.95, "least_unscreened_plasma_energy_over_polarisations_eV": 3.01, "polarisation_of_plasmon_and_onset": "along a", "lowest_plasmon_eV": 11.78, "interband_onset_eV": null, "reflectance_percent": {"450 nm": 49, "550 nm": 45, "633 nm": 53, "650 nm": 55}, "permittivity_at_633_nm": {"ε1": -2.9, "ε2": 12}, "dip_in_reflectance": {"wavelength_nm": 540, "reflectance_percent": 45}, "interband_ε2": {"0.5 eV": 53, "0.75 eV": 37, "1 eV": 24, "1.25 eV": 20, "1.5 eV": 21, "2 eV": 12, "3 eV": 12, "5 eV": 4.8}, "plasmonic_quality_−ε1/ε2_at_633_nm": 0.23, "colour_CIELAB": {"L*": 74, "a*": 5, "b*": -1, "C*": 5}, "sunlight_absorbed_by_an_opaque_piece_percent": 43, "daylight_through_a_10_nm_film_percent": 33, "width_of_hyperbolic_range_eV": 0.0, "absorption_of_a_small_sphere_in_water_um2_per_um3": {"400 to 700 nm": 19, "700 to 1350 nm": 6.3}, "mean_interband_ε2_from_800_to_2500_nm": 29}, "structure": {"cell": {"a": 7.989, "b": 4.446, "c": 11.006}, "sites": [["Sr", "2a", 0, 0, 0], ["Sr", "2b", 0.5, 0, 0.1201], ["Ir", "2a", 0, 0, 0.2788], ["Pt", "2b", 0.5, 0, 0.8401], ["In", "4c", 0.193, 0, 0.7157], ["In", "4c", 0.3011, 0, 0.4042]], "relaxed_in": "r²SCAN", "starting_structure": "a calculated one from the Open Quantum Materials Database"}, "ground_state": {"method": "r²SCAN", "program": "dft", "energy_above_hull_meV_per_atom": 0, "magnetic_order": "none"}, "notes_on_the_results": {"notes": ["The free electrons' plasma energy is 3.95 eV (4.4 along a, 4.3 along b and 3.0 along c). The plasmon is given for light polarised along a, where the crystal conducts best. That polarisation's ε₁ first rises through zero at 2.26 eV, but with an ε₂ of 9.4 that is too damped to count as a plasmon. The lowest zero that is sharp, or has little loss, is the plasmon at 11.78 eV.", "For light polarised along a, the ε₂ of the transitions between bands is already over 1 at 0.3 eV, the lowest energy that is looked at, so no onset is given. A clear window, in which it stays under 1 just above the plasmon, is looked for only where the plasmon lies under 5 eV.", "At 633 nm, by axis, ε is −4.8 + 10i along a, −8.3 + 13i along b and 4.5 + 14i along c. Depending on the polarisation, it reflects 55% along a, 63% along b and 43% along c, a contrast of 20 points.", "The absorption of a small sphere of it in water has no strong, clear peak between 0.5 and 5 eV, but rises to 97 μm² per μm³ by 5 eV. The sphere's plasmon needs ε₁ near −3.5 and a small ε₂.", "From 1.15 eV to 3.31 eV, ε₁ is negative for one polarisation and positive for another, and that is the widest of several such stretches. But to count as hyperbolic it has to be larger in size than ε₂ in both, and no such range is 0.05 eV wide. Within that stretch it comes nearest at 2.00 eV, where ε is −4.0 + 9.8i along a, −6.8 + 12i along b and 5.0 + 14i along c."]}, "run_times": {"this_property": ["r²SCAN single point with independent-particle optics (8 atoms, 288 k-points, 75 empty bands, k·p interpolation between the k-points): 25 min on 4 vCPUs (AMD EPYC)."]}}